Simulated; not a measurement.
{"formula": "C10H10N4O3", "space_group": "C2", "property": "orbital make-up of the electronic states", "method": {"name": "r²SCAN+rVV10, with Löwdin's projections of the states", "program": "our DFT code", "known_error": "In our tests on 61 crystals, our DFT code and VASP agreed within 0.05 eV on a centre and 1 point on a share nine times in ten, but another choice of orbitals often changes a share by 10 to 60% of itself, and typically moves a centre by 0.1 eV, or by 0.3 for an early metal's d and 0.7 for a metal's p."}, "notes": ["Our DFT code projects the states on free atoms' orbitals, made orthogonal by Löwdin's method, and our own script averages over energy, so counts and shares are approximate.", "A shell's centre is the mean energy of the middle 80% of its filled states, over all its element's atoms, and its marks are the means around their 10% and 90% points. Its count includes its share of the bonds, so a formally empty shell has one too.", "Energies are from the valence-band top, and states are counted down to −12 eV. A shell may have gaps between its marks, so its centre is a mean and needn't be a level. Weight in a distant band can pull a mark far out, and the centre too.", "The shares of the highest filled and the lowest empty state are means over any states that are degenerate with them. Those within 0.3 eV can differ, since a flatter band nearby can outweigh that state.", "The rest of the states lies in shells that aren't named, such as most elements' outer s, or in no orbital, as between the atoms.", "The remaining notes are on the crystal's structure and ground state.", "In a crystal of molecules, the gap in r²SCAN+rVV10 was typically 35 to 45% narrower than by G₀W₀ in our tests."], "caution": "Some of these results are doubtful; see the notes after them.", "values": {"filled_shells": {"C 2p": {"electrons_per_atom": 2.6, "centre_eV": -5.49, "lower_mark_eV": -9.8, "upper_mark_eV": -1.3}, "H 1s": {"electrons_per_atom": 0.6, "centre_eV": -6.41, "lower_mark_eV": -10.3, "upper_mark_eV": -3.5}, "O 2p": {"electrons_per_atom": 4.7, "centre_eV": -4.85, "lower_mark_eV": -9.3, "upper_mark_eV": -1.1}, "N 2p": {"electrons_per_atom": 3.2, "centre_eV": -5.32, "lower_mark_eV": -10.1, "upper_mark_eV": -1.1}}, "shares_within_0.3_eV_of_the_valence_band_top_percent": {"C 2p": 61, "O 2p": 29, "N 2p": 8, "the rest": 2}, "shares_within_0.3_eV_of_the_conduction_band_bottom_percent": {"C 2p": 67, "N 2p": 23, "O 2p": 6, "H 1s": 1, "the rest": 3}, "shares_of_the_highest_filled_state_percent": {"C 2p": 56, "O 2p": 26, "N 2p": 15, "H 1s": 1, "the rest": 1}, "shares_of_the_lowest_empty_state_percent": {"C 2p": 68, "N 2p": 22, "O 2p": 6, "H 1s": 1, "the rest": 3}}, "structure": {"cell": {"a": 13.729, "b": 6.226, "c": 11.284, "beta": 90.28}, "sites": [["C", "4c", 0.0023, 0, 0.182], ["C", "4c", 0.0645, 0.547, 0.6207], ["C", "4c", 0.0764, 0.8548, 0.2236], ["C", "4c", 0.0963, 0.6695, 0.1566], ["C", "4c", 0.1101, 0.4929, 0.7351], ["C", "4c", 0.1274, 0.889, 0.3304], ["C", "4c", 0.1467, 0.3013, 0.8989], ["C", "4c", 0.1645, 0.5222, 0.195], ["C", "4c", 0.1973, 0.7394, 0.3682], ["C", "4c", 0.2155, 0.5579, 0.3005], ["H", "4c", -0.0146, 0.5386, 0.6271], ["H", "4c", 0.0343, 0.965, 0.9013], ["H", "4c", 0.0861, 0.7083, 0.5944], ["H", "4c", 0.06, 0.1484, 0.3608], ["H", "4c", 0.0565, 0.6444, 0.0745], ["H", "4c", 0.0884, 0.4344, 0.5526], ["H", "4c", 0.1792, 0.3782, 0.1445], ["H", "4c", 0.2161, 0.1669, 0.5012], ["H", "4c", 0.251, 0.5405, 0.9473], ["H", "4c", 0.2307, 0.9422, 0.6701], ["O", "4c", 0.1111, 0.0609, 0.4008], ["O", "4c", 0.1483, 0.1604, 0.976], ["O", "4c", 0.2435, 0.786, 0.4714], ["N", "4c", 0.0197, 0.1675, 0.7558], ["N", "4c", 0.0883, 0.3077, 0.7965], ["N", "4c", 0.1761, 0.6037, 0.7908], ["N", "4c", 0.1977, 0.4863, 0.8908]], "relaxed_in": "r²SCAN+rVV10", "starting_structure": "a measured one from the Crystallography Open Database"}, "ground_state": {"method": "r²SCAN+rVV10", "program": "our DFT code", "energy_above_hull_meV_per_atom": 257, "magnetic_order": "none"}, "notes_on_the_results": {"notes": ["What a shell has below the lowest energy that is counted, as in the 2s bands of N, O and F, is left out, so its count can be short. That limit may run through a band here, so the marks and centres of H 1s and N 2p may depend on it.", "The remaining notes are on the crystal's structure and ground state.", "Its volume ends 7% smaller than in the measured structure from which it began. The calculation leaves out thermal and zero-point expansion."]}, "run_times": {"this_property": ["Our DFT code, r²SCAN+rVV10 single point with density of states (54 atoms, 75 k-points, 500-point k-mesh for the density of states): 3.7 min on 16 vCPUs (AMD EPYC)."]}}